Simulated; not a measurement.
{"series": "the reactions of one N vacancy (at N274, a vacancy of N) in a stack of Si₃N₄ on the polar faces of Al₀.₂₅Ga₀.₇₅N, by the reagent", "what_changes": "the reagent", "about": "These values are gathered from the members' own records, and the series may have further members that aren't given here. A pair of members is compared in the methods that have both. The methods disagree on it if two put it in opposite orders, each by more than any stated margin, and it's otherwise too close to tell if one is within that margin. Signs are counted likewise. A percentage is null where the mean size is within the margin. Agreement between methods doesn't show that they're right.", "quantities": [{"quantity": "the barrier from the start, in eV", "methods_and_checks": ["Plane-wave PAW DFT, with waves that fade out about a cutoff of 510 eV and end at 561, the one k-point (¼, ¼, ¼) and 0.01 eV of Gaussian smearing. A learned potential proposed each route, and r²SCAN and HSE06 each relaxed its ends and its elastic band, unless a member's note says otherwise. The other hybrids are single points on HSE06's path, and the other functionals on r²SCAN's. Each member has its own lowest route, so the partner atoms can differ, as well as what the series changes. A route has a start and an end. Each is this route's own local minimum, with the reactants or the products side by side, and their lowest form can lie well under it. Against 10 measured activation energies of H₂'s reaction with dangling bonds and of the H's loss, with zero-point terms, HSE06 was 0.35 eV off on average (16% of their size). That missed our marks, but beat predicting no change between like cases. The others' mean misses were: HISS 0.36 eV (17%), r²SCAN 0.39 eV (18%). At the Si and Ge of a channel, its barriers counted from H₂ in the gas were on average 0.33 eV too low (21%), and its energies to free an H atom 0.48 eV too high (18%). Some of the measured barriers count from H₂ dissolved in the oxide, which could move that first error by 0.1 eV (6%) either way. Those are all in Si, SiGe, SiC or SiO₂, and no other material's, passivant's or step's energy was checked."], "members": [{"member": "H that leaves", "note": "The step is H in the N vacancy → the vacancy + H on a nearby anion, in a cell of charge +2.", "HSE06": 1.19, "HISS": 1.49, "r²SCAN": 1.14}, {"member": "H₂", "note": "The step is the N vacancy + H₂ → 2 H on its cations, in a cell of charge +1. In HSE06 and r²SCAN the step between the relaxed ends differs from its name, as N7–Si188 also breaks and Si187–Si192 also breaks. In r²SCAN another route's start, with the reactants placed otherwise, lies 0.27 eV under this one's, so the barrier from there is that much higher.", "HSE06": 0.8, "HISS": 0.81, "r²SCAN": 0.69}], "agreement": {"margin": 0.05, "all methods": {"on_each_member's_sign": {"agree": 2, "disagree": 0}, "on_each_pair's_order": {"agree": 1, "disagree": 0}}, "HISS against HSE06": {"on_each_member's_sign": {"agree": 2, "disagree": 0}, "on_each_pair's_order": {"agree": 1, "disagree": 0}, "mean_difference": 0.155, "mean_absolute_difference_as_percent_of_the_mean_size": 15.6, "mean_absolute_difference_in_changes_between_members_as_percent_of_their_mean_size": 74.4}, "r²SCAN against HSE06": {"on_each_member's_sign": {"agree": 2, "disagree": 0}, "on_each_pair's_order": {"agree": 1, "disagree": 0}, "mean_difference": -0.08, "mean_absolute_difference_as_percent_of_the_mean_size": 8.0, "mean_absolute_difference_in_changes_between_members_as_percent_of_their_mean_size": 15.4}}}, {"quantity": "the reverse barrier, in eV", "methods_and_checks": ["Plane-wave PAW DFT, with waves that fade out about a cutoff of 510 eV and end at 561, the one k-point (¼, ¼, ¼) and 0.01 eV of Gaussian smearing. A learned potential proposed each route, and r²SCAN and HSE06 each relaxed its ends and its elastic band, unless a member's note says otherwise. The other hybrids are single points on HSE06's path, and the other functionals on r²SCAN's. Each member has its own lowest route, so the partner atoms can differ, as well as what the series changes. A route has a start and an end. Each is this route's own local minimum, with the reactants or the products side by side, and their lowest form can lie well under it. Against 10 measured activation energies of H₂'s reaction with dangling bonds and of the H's loss, with zero-point terms, HSE06 was 0.35 eV off on average (16% of their size). That missed our marks, but beat predicting no change between like cases. The others' mean misses were: HISS 0.36 eV (17%), r²SCAN 0.39 eV (18%). At the Si and Ge of a channel, its barriers counted from H₂ in the gas were on average 0.33 eV too low (21%), and its energies to free an H atom 0.48 eV too high (18%). Some of the measured barriers count from H₂ dissolved in the oxide, which could move that first error by 0.1 eV (6%) either way. Those are all in Si, SiGe, SiC or SiO₂, and no other material's, passivant's or step's energy was checked."], "members": [{"member": "H that leaves", "note": "The step is H in the N vacancy → the vacancy + H on a nearby anion, in a cell of charge +2.", "HSE06": 2.58, "HISS": 2.85, "r²SCAN": 2.4}, {"member": "H₂", "note": "The step is the N vacancy + H₂ → 2 H on its cations, in a cell of charge +1. In HSE06 and r²SCAN the step between the relaxed ends differs from its name, as N7–Si188 also breaks and Si187–Si192 also breaks. In r²SCAN another route's start, with the reactants placed otherwise, lies 0.27 eV under this one's, so the barrier from there is that much higher.", "HSE06": 1.17, "HISS": 1.39, "r²SCAN": 1.15}], "agreement": {"margin": 0.05, "all methods": {"on_each_member's_sign": {"agree": 2, "disagree": 0}, "on_each_pair's_order": {"agree": 1, "disagree": 0}}, "HISS against HSE06": {"on_each_member's_sign": {"agree": 2, "disagree": 0}, "on_each_pair's_order": {"agree": 1, "disagree": 0}, "mean_difference": 0.245, "mean_absolute_difference_as_percent_of_the_mean_size": 13.1, "mean_absolute_difference_in_changes_between_members_as_percent_of_their_mean_size": 3.5}, "r²SCAN against HSE06": {"on_each_member's_sign": {"agree": 2, "disagree": 0}, "on_each_pair's_order": {"agree": 1, "disagree": 0}, "mean_difference": -0.1, "mean_absolute_difference_as_percent_of_the_mean_size": 5.3, "mean_absolute_difference_in_changes_between_members_as_percent_of_their_mean_size": 11.3}}}, {"quantity": "the reaction energy, in eV", "methods_and_checks": ["Plane-wave PAW DFT, with waves that fade out about a cutoff of 510 eV and end at 561, the one k-point (¼, ¼, ¼) and 0.01 eV of Gaussian smearing. A learned potential proposed each route, and r²SCAN and HSE06 each relaxed its ends and its elastic band, unless a member's note says otherwise. The other hybrids are single points on HSE06's path, and the other functionals on r²SCAN's. Each member has its own lowest route, so the partner atoms can differ, as well as what the series changes. A route has a start and an end. Each is this route's own local minimum, with the reactants or the products side by side, and their lowest form can lie well under it. Against 10 measured activation energies of H₂'s reaction with dangling bonds and of the H's loss, with zero-point terms, HSE06 was 0.35 eV off on average (16% of their size). That missed our marks, but beat predicting no change between like cases. The others' mean misses were: HISS 0.36 eV (17%), r²SCAN 0.39 eV (18%). At the Si and Ge of a channel, its barriers counted from H₂ in the gas were on average 0.33 eV too low (21%), and its energies to free an H atom 0.48 eV too high (18%). Some of the measured barriers count from H₂ dissolved in the oxide, which could move that first error by 0.1 eV (6%) either way. Those are all in Si, SiGe, SiC or SiO₂, and no other material's, passivant's or step's energy was checked."], "members": [{"member": "H that leaves", "note": "The step is H in the N vacancy → the vacancy + H on a nearby anion, in a cell of charge +2.", "HSE06": -1.39, "HISS": -1.36, "r²SCAN": -1.26}, {"member": "H₂", "note": "The step is the N vacancy + H₂ → 2 H on its cations, in a cell of charge +1. In HSE06 and r²SCAN the step between the relaxed ends differs from its name, as N7–Si188 also breaks and Si187–Si192 also breaks. In r²SCAN another route's start, with the reactants placed otherwise, lies 0.27 eV under this one's, so the barrier from there is that much higher.", "HSE06": -0.37, "HISS": -0.58, "r²SCAN": -0.46}], "agreement": {"margin": 0.05, "all methods": {"on_each_member's_sign": {"agree": 2, "disagree": 0}, "on_each_pair's_order": {"agree": 1, "disagree": 0}}, "HISS against HSE06": {"on_each_member's_sign": {"agree": 2, "disagree": 0}, "on_each_pair's_order": {"agree": 1, "disagree": 0}, "mean_difference": -0.09, "mean_absolute_difference_as_percent_of_the_mean_size": 13.6, "mean_absolute_difference_in_changes_between_members_as_percent_of_their_mean_size": 23.5}, "r²SCAN against HSE06": {"on_each_member's_sign": {"agree": 2, "disagree": 0}, "on_each_pair's_order": {"agree": 1, "disagree": 0}, "mean_difference": 0.02, "mean_absolute_difference_as_percent_of_the_mean_size": 12.5, "mean_absolute_difference_in_changes_between_members_as_percent_of_their_mean_size": 21.6}}}]}